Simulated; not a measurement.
{"formula": "YSc2ZrSb2", "space_group": "I4mm", "property": "a calculation that gave no result", "of": {"calculation": "magnetocrystalline anisotropy", "settings": {"functional": "r2SCAN", "self-consistent": false}}, "method": {"name": "magnetocrystalline anisotropy, for the crystal as relaxed in r²SCAN", "program": "dft"}, "caution": "The crystal's structure or ground state is in some doubt; see the notes after the results.", "structure": {"cell": {"a": 4.228, "c": 16.202}, "sites": [["Y", "2a", 0, 0, 0], ["Sc", "4b", 0, 0.5, 0.184], ["Zr", "2a", 0, 0, 0.3579], ["Sb", "2a", 0, 0, 0.5487], ["Sb", "2a", 0, 0, 0.8138]], "relaxed_in": "r²SCAN", "starting_structure": "a calculated one from the Open Quantum Materials Database"}, "ground_state": {"method": "r²SCAN", "program": "dft", "energy_above_hull_meV_per_atom": 80, "magnetic_order": "ferromagnetic", "kind_of_order_is_decided_in_this_method": false}, "notes_on_the_results": {"notes": ["The anisotropy is not settled, since the spins' response to spin–orbit coupling could not be solved.", "The remaining notes are on the crystal's structure and ground state.", "The magnetic order is undecided, since the lowest states are too close to rank with confidence. DFT often gives a metal weak moments that the real one lacks, so this one's may not be real."]}, "run_times": {"this_calculation": ["r²SCAN single point with force-theorem magnetic anisotropy, stopped by an error (6 atoms, 243 k-points, spin-polarised): 30 s on 16 vCPUs (Intel Xeon)."]}}